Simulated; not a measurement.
{"formula": "In4Sn3", "space_group": "R-3m", "property": "Bader charges", "method": {"name": "r²SCAN, with Bader's analysis of the density", "program": "our DFT code", "known_error": "In our tests on over 100 crystals, our DFT code's and VASP's mean charges of an element differed by 0.01 e in the median, and by about 0.3 e at most, in perchlorates, where our DFT code's match a calculation with all the electrons."}, "notes": ["Sites are numbered by element in the order of the structure's list, and are given only where an element's atoms differ by 0.05 e or more.", "A Bader charge is not an oxidation state: in a salt it's usually smaller, and in an alloy it also counts how the atoms share the space.", "Our own script averages the atoms' charges, and gives any maximum of the density on a bond between two like atoms of a non-metal or metalloid to those atoms.", "Electrons between the atoms, as in an electride, count as an atom's unless the density has a maximum there.", "The values leave out spin–orbit coupling.", "The remaining notes are on the crystal's structure and ground state.", "r²SCAN puts grey tin, the reference for Sn, about 0.1 eV per atom too far below white tin, the metal (against the real difference in Mehl et al., arXiv:2010.07168). So a metal's formation energy can be about 0.1 eV too high for each Sn atom, as our fit to measured intermetallics also finds, with a wide scatter. That changes its energy above the hull only where elemental Sn is a competing phase."], "structure": {"cell": {"a": 4.4, "c": 35.851}, "sites": [["In", "6c", 0, 0, 0.2888], ["In", "6c", 0, 0, 0.4283], ["Sn", "3a", 0, 0, 0], ["Sn", "6c", 0, 0, 0.1452]], "relaxed_in": "r²SCAN", "starting_structure": "a calculated one from the Alexandria database"}, "values": {"mean_charges_e": {"In": 0.13, "Sn": -0.18}, "charges_of_unlike_sites_e": {"In1": 0.09, "In2": 0.17, "Sn1": -0.26, "Sn2": -0.14}, "mean_basin_volumes_Å3": {"In": 27.5, "Sn": 30.1}}, "ground_state": {"method": "r²SCAN", "program": "our DFT code", "energy_above_hull_meV_per_atom": 85, "magnetic_order": "none"}, "run_times": {"this_property": ["Our DFT code, r²SCAN single point with Bader charges (7 atoms, 578 k-points): 28 s on 4 vCPUs (Intel Xeon)."]}}